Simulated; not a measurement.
{"formula": "Fe2Co2NiIrAl2", "space_group": "P-4m2", "property": "magnetic ground state among collinear orders", "method": {"name": "r²SCAN", "program": "dft", "known_error": "On metals of V to Ni other than oxides and halides in our tests, it told rightly whether a magnet has a net moment or is an antiferromagnet in 82 of 96, made strong magnets' net moments 14% too large on average, and gave moments to 13 of 22 that have no magnetic order. Its competing phases and elements may have used any of our builds. Put on one zero, their energies agreed within 0.13 meV per atom in nine of ten, but about one magnetic run in fifty ended in another state."}, "notes": ["The moments are spins alone, and a site's is that within a sphere whose radius is about 0.4 of its atom's shortest bond.", "A label such as Co1 counts that element's sites, in the structure's order.", "The values with spin–orbit coupling rest on a further run, with no atom moved and the spins started along c. All the others leave it out.", "Moments that are too large can reverse the polarisation's sign, as they do in iron.", "r²SCAN puts the magnetic metals Cr, Fe and Co too low in energy beside many of their compounds, so one that has been made can seem unstable, most of all where that element is among its competing phases.", "In our tests r²SCAN made most magnetic metals' net moments too large, a few by over half. A weak moment can be several times too large, and even a large one may not be real."], "caution": "Some of these results are doubtful; see the notes after them.", "structure": {"cell": {"a": 4.105, "c": 5.802}, "sites": [["Fe", "2g", 0, 0.5, 0.2416], ["Co", "1a", 0, 0, 0], ["Co", "1c", 0.5, 0.5, 0.5], ["Ni", "1b", 0.5, 0.5, 0], ["Ir", "1d", 0, 0, 0.5], ["Al", "2g", 0, 0.5, 0.7557]], "relaxed_in": "r²SCAN", "starting_structure": "a calculated one from the Open Quantum Materials Database"}, "values": {"magnetic_order": "ferromagnetic", "kind_of_order_is_decided_in_this_method": true, "net_moment_μB_per_formula_unit": 10.49, "magnetisation_T": 1.25, "site_moments_μB": {"Fe": 3.19, "Co1": 1.66, "Co2": 1.73, "Ni": 0.71, "Ir": 0.5, "Al": -0.04}, "spin_polarisation_at_fermi_level_percent": -20, "with_spin_orbit": {"sizes_of_spin_moments_μB": {"Fe": 3.18, "Co": 1.7, "Ni": 0.72, "Ir": 0.49}, "net_spin_moment_μB_per_formula_unit": 10.5}, "without_it_on_the_same_k_points": {"sizes_of_spin_moments_μB": {"Fe": 3.19, "Co": 1.7, "Ni": 0.72, "Ir": 0.5}, "net_spin_moment_μB_per_formula_unit": 10.53}, "list_of_orders": [{"order": "parallel spins", "energy_meV_per_magnetic_atom": 0}, {"order": "spins opposed in half of the Co1–Fe pairs at 2.49 Å, none of the Co2–Fe pairs at 2.54 Å and all of the Fe–Fe pairs at 4.04 Å", "energy_meV_per_magnetic_atom": 92}, {"order": "spins opposed in none of the Co1–Fe pairs at 2.49 Å, half of the Co2–Fe pairs at 2.54 Å and none of the Fe–Fe pairs at 4.04 Å", "energy_meV_per_magnetic_atom": 108}]}, "ground_state": {"method": "r²SCAN", "program": "dft", "energy_above_hull_meV_per_atom": 79}, "notes_on_the_results": {"notes": ["By their coarse meshes of k-points, the list's energies can be several meV off.", "The polarisation is averaged over about 0.1 eV, and is negative since it favours the minority spin.", "This is the lowest state found from 13 collinear starts. The list's distances and energies, per Fe or Co or Ni atom, are from rougher runs with fewer k-points, on the structure relaxed from parallel spins. With the two compared states relaxed and with the full k-points, the best other state of short period (spins opposed in half of the Co1–Fe pairs at 2.49 Å, half of Co2–Fe at 2.54 Å and all of Fe–Fe at 4.04 Å) lies 184 meV per Fe or Co or Ni atom higher. An order that turns over less often, as with two layers up and two down, or unevenly, as with one spin in four, lies closer to parallel spins, at +88 meV per Fe or Co or Ni atom with the full k-points, but isn't counted as the best other state. At least one more order whose period is longer than the shortest in its direction lies closer too, and isn't counted either. The list leaves out further states, from +126 up.", "It isn't a half-metal: the minority spin has a gap of 0.27 eV, but the Fermi level lies 0.23 eV above it."]}}